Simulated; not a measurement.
{"formula": "BaSiO3", "space_group": "R-3m", "property": "point defect", "of": {"defect": "Al on Si's site", "site": ["Si", "6c", 0, 0, 0.3806]}, "method": {"name": "HSE06 supercell at one k-point, with the atoms held where r²SCAN left them after a search in PBEsol, and corrected for its size", "program": "VASP 6.6.1, with our DFT code for the band gap and the permittivities, and pydefect 0.10.1 for the correction", "known_error": "Only two deep acceptors' levels were checked, which were 0.06 and 0.13 eV deeper than measured; it binds localised holes less deeply than our study in r²SCAN, by up to 2 eV in the widest gaps."}, "notes": ["Only the nearest neighbours are listed, so longer bonds may be left out.", "The remaining notes are on the crystal's structure and ground state.", "A real form can lie above another if it is made at high pressure or temperature. DFT can also misrank two forms, as r²SCAN puts rutile above anatase, and hcp Co above bcc.", "The gap in r²SCAN is typically 20 to 30% too narrow, by our tests."], "caution": "Some of these results are doubtful; see the notes after them.", "values": {"host_band_gap_eV": 5.31, "stable_charges": [0, -1], "further_charges_may_be_stable": true, "transition_levels": [{"charges": "0/-1", "above_valence_band_eV": null, "below_conduction_band_eV": null}]}, "structure": {"cell": {"a": 5.552, "c": 19.967}, "sites": [["Ba", "3a", 0, 0, 0], ["Ba", "6c", 0, 0, 0.2135], ["Si", "3b", 0, 0, 0.5], ["Si", "6c", 0, 0, 0.3806], ["O", "9e", 0.5, 0, 0], ["O", "18h", 0.1413, 0.8587, 0.5583]], "relaxed_in": "r²SCAN", "starting_structure": "a calculated one from the Materials Project"}, "ground_state": {"method": "r²SCAN", "program": "our DFT code", "energy_above_hull_meV_per_atom": 256, "magnetic_order": "none"}, "notes_on_the_results": {"notes": ["Charges from +1 to −1 were calculated, in a supercell of 90 atoms whose images lie 10.8 Å apart. There, at one mean-value k-point, away from Γ, VASP relaxed ten defect structures with PBEsol, and then, with r²SCAN, the best at each charge that the defect held. A relaxation stops, often at its first step in the second functional, once it is predicted to gain under 4 meV more in the first or 8 meV in the second, and that gain is counted. One that runs out of steps may have up to 50 meV left. The size correction (after Kumagai and Oba) uses a static permittivity of 17 to 27 by axis. Of two sites it is on the one that is lowest at a charge of −1, by 1.32 eV in PBEsol. Its other charges were started only there, and on another site its levels may differ.", "VASP then ran HSE06 on three of the defect's structures and on the perfect cell, with the atoms held. Those are the states that were stable in r²SCAN or might become so, and the hybrid hasn't tested any other charge. The valence-band top is the perfect cell's highest level, moved by r²SCAN's step from its k-point to the true top, and the gap of 5.3 eV is HSE06's by our DFT code.", "As the Fermi level rises through the gap, the defect's charge goes from 0 to −1. (0/−1) isn't settled: at a charge of 0, the study in r²SCAN, with self-interaction taken out, traps its hole, and the hybrid binds it less than that study does, and by under 0.6 eV if at all, on a structure from that study. It isn't known whether the defect can turn positive.", "Counting from the valence-band top, the study from r²SCAN's energies, in the same gap, has (0/−1) at 0.98 eV. That study's energy at a charge of 0 isn't plain r²SCAN's, whose self-interaction tends to spread a carrier. The trapped hole's energy is taken from its orbital, as calculated in the same structure without that carrier.", "At a charge of −1, it has 6 O at 1.93 to 1.96 Å, where Si had 6 O at 1.83 to 1.86 Å.", "With self-interaction taken out, the study in r²SCAN traps a hole 0.98 eV from the valence-band top, at a charge of 0. Methods can differ by half an eV or more on such a carrier, even on one structure.", "These further numbers aren't settled. A state at a charge of 0 isn't counted, since a carrier is bound less than in r²SCAN with its self-interaction taken out. If it is counted, then by HSE06's own states, at 0 and −1, (0/−1) lies 0.48 eV above the valence-band top.", "No starting structure put a second hole into the first one's distortion, so a state with two may lie lower than any here, which would deepen its level or add one.", "HSE06 often makes so wide a gap too narrow, by a few tenths of an eV or, in the widest, by over 2 eV, so levels may lie further from one edge or both than is given, and one just inside the true gap may be missed.", "The remaining notes are on the crystal's structure and ground state.", "The crystal lies 256 meV per atom above another structure of this formula, one from the Materials Project in space group C2/c."]}, "run_times": {"this_property": ["Our DFT code, r²SCAN single point (15 atoms, 4×4×4 k-mesh): 9 s on 4 vCPUs (AMD EPYC).", "Our DFT code, HSE06 single point with band energies (15 atoms, 36 k-points, bands at 1 k-point): 25 s on 16 vCPUs (AMD EPYC).", "Our DFT code, r²SCAN single point with band energies (15 atoms, 128 k-points, bands at 4 k-points): 8 s on 4 vCPUs (AMD EPYC).", "Our DFT code, r²SCAN DFPT Γ-point phonons, permittivity and Born charges with their ground state (15 atoms, 4×4×4 k-mesh, further k-points of its own for the field's response): 27 s on 16 vCPUs (AMD EPYC).", "pydefect, finite-size charge corrections, 15 runs: 2 to 3 s each on 4 vCPUs, summing to 42 s.", "Its runs, timed or not, include those on the perfect crystal, and the semilocal search for the defect's structures."]}}